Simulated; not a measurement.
{"film": "amorphous In–Ga–Zn oxide (In:Ga:Zn = 1:3:6)", "defect": "one H in an oxygen vacancy", "method": "Plane-wave PAW DFT in VASP 6.6.1, with the potentials In_d, Ga_d_GW, Zn, O and H, at 450 eV, in a periodic amorphous cell of about 72 metal atoms, made self-consistent at the one k-point (¼, ¼, ¼). Each run begins with a rough one in PBEsol, which in a charged cell gives a BRMIX warning, as it starts from neutral atoms. Every run is a single point at a structure that r²SCAN relaxed in our DFT code, in a cell that a learned potential had quenched. A defect's structure is a minimum from a search about one site. It needn't be the lowest there, nor its charge the stable one. The cell has one defect for about 100 O, and a uniform background cancels any charge. Its O are matched to the perfect film's by the least movement, which also names any vacant site, and a distance from the defect is from the nearest of that site and its H. r²SCAN and LAK are meta-GGAs, and HSE06 is a screened hybrid. A hyperfine coupling, as ESR or ENDOR sees it, is between the cell's one unpaired electron and a nucleus, with the atoms at rest, scalar relativity and no spin–orbit coupling. It has an isotropic (Fermi contact) part and a dipolar one, and its principal values include both. The core's polarisation is included for O, and left out for the metals. The nuclear g-factors are 5.586 for ¹H, −0.758 for ¹⁷O, 1.231 for ¹¹⁵In, 1.344 for ⁶⁹Ga and 0.350 for ⁶⁷Zn, from PySCF's table. An atom's spin is that within its own sphere, so the atoms' spins add up to less than one, and H's small sphere holds only about 37% of a neutral H atom's. The spread is the share of the atoms over which the spin lies, by the participation ratio of their spins' sizes. The pattern's standard deviation is that in field of all the ESR lines together, resolved splittings included, from the couplings of all the cell's In, Ga and H, taken as those isotopes, over all directions, at a g of 2 and in a much greater field. It isn't one line's width, and where one nucleus gives most of it, ESR may see separate lines. In, Ga and Zn count as bonded to O within 2.65, 2.35 and 2.5 Å, and to H within 2.45, 2.2 and 2.25, and H to O within 1.3.", "film's_making": "The film is modelled by 8 cubic, periodic and stoichiometric cells of 154 atoms, with no surface and no hydrogen of their own. A learned potential cooled each from a melt, at 10 K/ps from 1,900 to 700 K, at no pressure. r²SCAN relaxed the cells to zero pressure, though a cube keeps a shear stress of about 1 GPa, and aged them: it put a vacancy (neutral, and +2) or a proton at each O, or a hydride beside each metal atom, relaxed, undid that and relaxed again, and kept any form that was over 0.04 eV lower with no O–O or metal–metal bond. A wider search can still find lower ones. A sputtered or ALD film isn't made so, and its structure may differ.", "known_errors": "Such a form is almost never the stable one, and many sites have none. Of about 2,100, 99% lay over the mean of the two neighbouring charges in HSE06, and a neutral H atom by 1.7 to 3.2 eV. In eight small radicals in r²SCAN, each element's largest principal values were on average within 3% of those of PySCF with all electrons. In another, whose spin lies in a p orbital of O, r²SCAN's isotropic part there was 50% too large, and HSE06's 4%. At a Zn with spin in its d shell, the core's term that is left out can exceed the isotropic coupling. In six defects' cells in r²SCAN, four k-points moved the largest isotropic coupling by at most 3%, though in three the gap closed, so a larger cell, which wasn't tried, might not hold the electron so. LAK's and HSE06's values are at r²SCAN's structure, and would differ at their own. No second code has repeated a film.", "lab_check": "Against the largest principal values at ten nuclei, of interstitial Zn in ZnSe, H in CaF₂, muonium in MgO and the radicals ZnH, GaO and InO, HSE06's median miss was 5%, with eight within 30%, which passes our bars of 15% and three quarters. r²SCAN's was 5%, and LAK's 6%. But the only Ga and In among them, in GaO and InO, were 46 and 68% too small in HSE06, 30 and 44% in r²SCAN, and 10 and 12% in LAK. We found no measured coupling of a vacancy, or in a film.", "series": "Hyperfine couplings: single H atoms in oxygen vacancies in amorphous In–Ga–Zn oxide (In:Ga:Zn = 1:3:6)", "cell": {"name": "cell 2, site 127, from a later search", "atoms_with_no_defect": "In7 Ga21 Zn42 O84", "side_Å": 12.38, "film's_density_g/cm³": 5.44}, "charge": "0", "hydrogen_is": "H on metal", "metals_about_the_vacant_site_in_the_perfect_film": "GaZn3", "atoms_within_4_Å_of_the_defect_or_described_below,_by_their_numbers_in_this_cell,_xyz_in_Å": "the vacant site: -0.15 -0.25 0.23; H 153: 0.00 0.00 0.00; Zn 38: -1.23 0.92 -0.63; Zn 43: 1.42 0.98 0.35; Ga 27: -0.99 -0.48 2.29; Zn 32: -1.43 -1.92 -1.08; O 109: 0.09 0.95 2.49; O 78: -0.71 1.09 -2.52; O 75: -2.65 -0.38 -1.26; O 133: 2.74 -0.32 1.05; O 85: 2.02 1.80 -1.32; O 130: 0.04 -2.01 2.73; O 152: -0.04 -2.09 -2.32; O 105: -2.11 2.34 0.37; O 84: 0.99 2.97 0.81; Zn 66: 0.51 -3.28 1.18; O 89: -1.29 -3.35 0.19; Zn 50: 1.86 -2.05 -1.83; Zn 40: -0.71 2.68 1.93; Zn 58: 0.06 -0.46 -3.47; O 137: 1.89 -3.18 -0.18; O 119: -2.63 0.06 3.07; O 74: 2.00 -0.49 -3.18; Ga 22: -3.89 -0.59 1.83; Ga 23: -3.01 1.53 4.27", "electrons": "one more than O²⁻, OH⁻, H⁻ and H₂ need", "spin's_spread": {"r²SCAN": 0.043, "LAK": 0.041, "HSE06": 0.037}, "atom_with_the_most_spin_in_its_sphere": {"r²SCAN": "Ga 27", "LAK": "Ga 27", "HSE06": "Ga 27"}, "nuclei,_which_are_any_H_and_the_atoms_with_the_most_spin_or_contact_density": [{"nucleus": "¹H of atom 153", "neighbours_(and_how_many_O_each_metal_has)": "Zn at 1.66 Å (3 O), Zn at 1.76 Å (3 O); nearest O at 2.67 and 2.84 Å", "spin_in_s,_p_and_d": {"r²SCAN": "0.016 0.001 0.000", "LAK": "0.016 0.001 0.000", "HSE06": "0.015 0.001 0.000"}, "isotropic_coupling_MHz": {"r²SCAN": 65.3, "LAK": 63.2, "HSE06": 57.1}, "principal_values_MHz": {"r²SCAN": [61.8, 62.1, 72.0], "LAK": [59.5, 60.0, 70.0], "HSE06": [53.3, 53.5, 64.6]}}, {"nucleus": "⁶⁹Ga of atom 27", "neighbours": "O at 1.81, 1.90 and 1.90 Å; nearest metal Ga at 2.93 Å", "from_the_defect_Å": 2.23, "in_the_perfect_film": "O at 1.79, 1.80, 1.87 and 1.87 Å; nearest metal Zn at 3.11 Å", "moved_from_there_Å": 0.49, "spin_in_s,_p_and_d": {"r²SCAN": "0.113 0.094 0.008", "LAK": "0.117 0.095 0.006", "HSE06": "0.117 0.095 0.010"}, "isotropic_coupling_MHz": {"r²SCAN": 2234, "LAK": 2330, "HSE06": 2276}, "principal_values_MHz": {"r²SCAN": [2173, 2175, 2355], "LAK": [2263, 2265, 2462], "HSE06": [2213, 2215, 2401]}}, {"nucleus": "¹⁷O of atom 119", "neighbours_(and_how_many_O_each_metal_has)": "Ga at 1.88 Å (4 O), Ga at 1.90 Å (3 O), Ga at 1.94 Å (4 O)", "from_the_defect_Å": 3.78, "in_the_perfect_film": "Ga at 1.78 Å (4 O), Ga at 1.80 Å (4 O), Zn at 2.16 Å (5 O)", "moved_from_there_Å": 1.7, "spin_in_s,_p_and_d": {"r²SCAN": "0.016 0.074 0.000", "LAK": "0.016 0.080 0.000", "HSE06": "0.017 0.072 0.000"}, "isotropic_coupling_MHz": {"r²SCAN": -148, "LAK": -149, "HSE06": -151}, "principal_values_MHz": {"r²SCAN": [-133, -133, -179], "LAK": [-134, -134, -179], "HSE06": [-135, -136, -183]}}, {"nucleus": "¹⁷O of atom 130", "neighbours_(and_how_many_O_each_metal_has)": "Ga at 1.90 Å (3 O), Ga at 2.02 Å (5 O), Ga at 2.04 Å (4 O), Zn at 2.06 Å (4 O)", "from_the_defect_Å": 3.06, "in_the_perfect_film": "Ga at 1.87 Å (4 O), Ga at 1.98 Å (4 O), Zn at 2.03 Å (4 O), Ga at 2.03 Å (5 O)", "moved_from_there_Å": 0.21, "spin_in_s,_p_and_d": {"r²SCAN": "0.008 0.047 0.000", "LAK": "0.008 0.050 0.000", "HSE06": "0.008 0.046 0.000"}, "isotropic_coupling_MHz": {"r²SCAN": -70.2, "LAK": -70.7, "HSE06": -71.0}, "principal_values_MHz": {"r²SCAN": [-60.6, -60.8, -89.3], "LAK": [-61.2, -61.2, -89.8], "HSE06": [-61.3, -61.6, -90.2]}}, {"nucleus": "⁶⁹Ga of atom 22", "neighbours": "O at 1.83, 1.87, 1.88 and 1.93 Å; nearest metal Ga at 2.93 Å", "from_the_defect_Å": 4.08, "in_the_perfect_film": "O at 1.78, 1.81, 1.87 and 1.92 Å; nearest metal Zn at 2.84 Å", "moved_from_there_Å": 0.23, "spin_in_s,_p_and_d": {"r²SCAN": "0.009 0.008 0.005", "LAK": "0.007 0.006 0.005", "HSE06": "0.008 0.009 0.006"}, "isotropic_coupling_MHz": {"r²SCAN": 173, "LAK": 143, "HSE06": 157}, "principal_values_MHz": {"r²SCAN": [164, 164, 191], "LAK": [133, 134, 162], "HSE06": [148, 148, 175]}}, {"nucleus": "⁶⁹Ga of atom 23", "neighbours": "O at 1.81, 1.83, 1.86 and 1.94 Å; nearest metal Zn at 3.17 Å", "from_the_defect_Å": 5.26, "in_the_perfect_film": "O at 1.79, 1.79, 1.85 and 1.93 Å; nearest metal Zn at 2.84 Å", "moved_from_there_Å": 0.75, "spin_in_s,_p_and_d": {"r²SCAN": "0.008 0.010 0.002", "LAK": "0.008 0.010 0.003", "HSE06": "0.008 0.010 0.002"}, "isotropic_coupling_MHz": {"r²SCAN": 157, "LAK": 143, "HSE06": 140}, "principal_values_MHz": {"r²SCAN": [150, 150, 172], "LAK": [135, 135, 159], "HSE06": [132, 132, 155]}}, {"nucleus": "⁶⁷Zn of atom 43", "neighbours": "O at 1.95, 1.98 and 2.08 Å; H at 1.76 Å; nearest metal Zn at 2.82 Å", "from_the_defect_Å": 1.76, "in_the_perfect_film": "O at 1.91, 1.96, 2.01 and 2.11 Å; nearest metal Ga at 2.90 Å", "moved_from_there_Å": 0.19, "spin_in_s,_p_and_d": {"r²SCAN": "0.005 0.008 0.003", "LAK": "0.005 0.008 0.003", "HSE06": "0.005 0.007 0.002"}, "isotropic_coupling_MHz": {"r²SCAN": 20.9, "LAK": 20.5, "HSE06": 20.9}, "principal_values_MHz": {"r²SCAN": [18.9, 19.5, 24.4], "LAK": [18.5, 19.1, 24.0], "HSE06": [19.2, 19.6, 24.1]}}], "ESR_pattern's_standard_deviation_mT": {"whole": {"r²SCAN": 89.9, "LAK": 93.5, "HSE06": 91.4}, "without_the_nucleus_that_adds_most": {"r²SCAN": 10.0, "LAK": 8.4, "HSE06": 8.7}}, "run_times": ["r²SCAN single point with spin, and hyperfine couplings, in VASP (154 atoms): 1,771 s on 16 vCPUs (AMD EPYC).", "LAK single point with spin, and hyperfine couplings, in VASP (154 atoms): 1,963 s on 16 vCPUs (Intel Xeon).", "HSE06 single point with spin, and hyperfine couplings, in VASP (154 atoms): 4,127 s on 32 vCPUs (AMD EPYC)."]}